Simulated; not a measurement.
{"formula": "Sc2PtSi", "space_group": "P2_1/m", "property": "optical response and colour of a metal", "method": {"name": "r²SCAN", "program": "dft", "known_error": "In our tests on 21 metals, its reflectance near 633 nm missed the measured one by 4 percentage points in the median, but by 19 to 28 in copper, TiN and AuAl₂, and in an earlier test by 38 in VN."}, "notes": ["The spectrum is that of independent particles, without local fields or spin–orbit coupling. The free electrons' damping isn't calculated, but taken as 0.1 eV. The transitions between bands are smeared by 0.1 eV, and their lifetimes, which would smooth peaks and dips, are left out.", "A reflectance is a flat surface's at normal incidence, and the colour is that of its mirror reflection in daylight. They and ε are means over polarisations. The film is free-standing and has that mean ε, and the sunlight is AM1.5G. The sphere is far smaller than the wavelength, and a value for a range is a mean over photon energy.", "The lowest plasmon is taken as the first energy at which ε₁ rises through zero with an ε₂ under 2, or under 5 if that zero is sharp. The strongest peak of energy loss can lie far higher. Over 8 eV ε₁ often grazes zero, so the plasmon can be many eV wide, and another zero could have counted. Its energy hasn't been tested against measurement."], "structure": {"cell": {"a": 5.409, "b": 4.125, "c": 7.179, "beta": 110.38}, "sites": [["Sc", "2e", 0.2053, 0.25, 0.4386], ["Sc", "2e", 0.2214, 0.25, 0.9143], ["Pt", "2e", 0.6377, 0.25, 0.288], ["Si", "2e", 0.6719, 0.25, 0.7897]], "relaxed_in": "r²SCAN", "starting_structure": "a calculated one from the Alexandria database"}, "values": {"unscreened_plasma_energy_of_free_electrons_eV": 2.16, "least_unscreened_plasma_energy_over_polarisations_eV": 0.85, "polarisation_of_plasmon_and_onset": "in the direction in which the crystal conducts best", "lowest_plasmon_eV": 14.35, "interband_onset_eV": null, "reflectance_percent": {"450 nm": 43, "550 nm": 52, "633 nm": 55, "650 nm": 56}, "permittivity_at_633_nm": {"ε1": -0.86, "ε2": 20}, "interband_ε2": {"0.5 eV": 39, "0.75 eV": 39, "1 eV": 38, "1.25 eV": 29, "1.5 eV": 25, "2 eV": 19, "3 eV": 10, "5 eV": 9.5}, "plasmonic_quality_−ε1/ε2_at_633_nm": 0.04, "colour_CIELAB": {"L*": 78, "a*": -2, "b*": 9, "C*": 10}, "sunlight_absorbed_by_an_opaque_piece_percent": 44, "daylight_through_a_10_nm_film_percent": 27, "width_of_hyperbolic_range_eV": 0.0, "absorption_of_a_small_sphere_in_water_um2_per_um3": {"400 to 700 nm": 19, "700 to 1350 nm": 4.5}, "mean_interband_ε2_from_800_to_2500_nm": 34}, "ground_state": {"method": "r²SCAN", "program": "dft", "energy_above_hull_meV_per_atom": 5, "magnetic_order": "none"}, "notes_on_the_results": {"notes": ["The free electrons' plasma energy is 2.16 eV (3.3 along c, 1.5 along b and 0.9 perpendicular to the bc plane). The plasmon is given for light polarised in the direction in which the crystal conducts best. That polarisation's ε₁ first rises through zero at 2.91 eV, but with an ε₂ of 8.1 that is too damped to count as a plasmon. The lowest zero that is sharp, or has little loss, is the plasmon at 14.35 eV.", "Up to 8 eV, the mean ε₂ of the transitions between bands has local peaks of 45 at 0.9 eV and 11 at 4.2 eV. For light polarised in the direction in which the crystal conducts best, the ε₂ of the transitions between bands is already over 1 at 0.3 eV, the lowest energy that is looked at, so no onset is given. A clear window, in which it stays under 1 just above the plasmon, is looked for only where the plasmon lies under 5 eV.", "At 633 nm, by axis, ε is −3.6 + 13i at 3° from c, −2.2 + 27i along b and 3.2 + 21i nearly perpendicular to the bc plane. Depending on the polarisation, the reflectance runs from 52 to 60%, a contrast of 7 points by the unrounded values.", "The absorption of a small sphere of it in water has no strong, clear peak between 0.5 and 5 eV, but rises to 50 μm² per μm³ by 5 eV. The sphere's plasmon needs ε₁ near −3.5 and a small ε₂.", "From 0.3 eV, the lowest energy that is looked at, to 2.29 eV, ε₁ is negative for one polarisation and positive for another, and that is the widest of several such stretches. But to count as hyperbolic it has to be larger in size than ε₂ in both, and no such range is 0.05 eV wide. Within that stretch it comes nearest at 1.02 eV, where ε is −40 + 43i along c and 33 + 36i perpendicular to the bc plane."]}, "run_times": {"this_property": ["r²SCAN single point with independent-particle optics (8 atoms, 420 k-points, 210-point k-mesh for the optics, 120 bands, k·p interpolation between the k-points): 70 s on 4 vCPUs (Intel Xeon)."]}}